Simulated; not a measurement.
{"formula": "SrCuTeF", "space_group": "P4/nmm", "property": "point defect", "of": {"defect": "Sr vacancy"}, "method": {"name": "r²SCAN supercell at one k-point, searched from several starting structures in PBEsol, corrected for its size, and set against HSE06's band edges", "program": "VASP 6.6.1, with our DFT code for the band edges and the permittivity, and pydefect 0.10.1 for the correction", "known_error": "This sort of defect wasn't checked systematically, but donors' levels deeper than 0.1 eV were 0.4 eV from measured ones on average, and anion vacancies' 0.6 eV; formation energies were 0.5 eV off for Schottky and Frenkel pairs, nearly all in halides, and a like calculation of neutral oxygen vacancies was 0.8 eV off."}, "notes": ["Charges from +2 to −2 were calculated, in a supercell of 48 atoms whose images lie 9.5 Å apart. There, at one mean-value k-point, away from Γ, VASP relaxed 13 defect structures with PBEsol, and then, with r²SCAN, the best at each charge that the defect held. A relaxation stops, often at its first step in the second functional, once it is predicted to gain under 4 meV more in the first or 8 meV in the second, and that gain is counted. One that runs out of steps may have up to 50 meV left. The size correction (after Kumagai and Oba) uses a static permittivity of 12.1 to 13.1 by axis.", "At a charge of 0 or above, the vacancy's holes can bond the anions around it in many ways. So further starting structures brought those anions together, or moved one towards the empty site. The most promising new structures, if any, were also relaxed in r²SCAN, and count where it finds them clearly lower. A still lower one isn't ruled out.", "The remaining notes are on the crystal's structure and ground state.", "r²SCAN puts Cu's and Ag's filled d levels too high, so such a compound's gap is typically 0.6 to 1.1 eV too narrow, and can close.", "With spin–orbit coupling a gap in r²SCAN is usually too narrow, so it needn't be nearer the real one than the gap without."], "caution": "Some of these results are doubtful; see the notes after them.", "values": {"host_band_gap_eV": 2.54, "stable_charges": [-1, -2], "further_charges_may_be_stable": true, "transition_levels": [{"charges": "-1/-2", "above_valence_band_eV": null, "below_conduction_band_eV": null}], "formation_energy_with_fermi_level_at_valence_band_top_eV": {"-1": null, "-2": 1.87}, "formation_energy_with_fermi_level_in_mid_gap_eV": -0.68, "growth_for_these_energies": {"favours_the_defect": "most", "chemical_potentials_from_elements_at_0_K_eV": {"Sr": -3.86}, "in_equilibrium_with": ["the phases into which the crystal would decompose, in its place", "elemental Cu", "solid Cu₇Te₄ from OQMD", "solid SrTe from the Materials Project"]}}, "structure": {"origin_choice": 2, "cell": {"a": 4.24, "c": 9.206}, "sites": [["Sr", "2c", 0.25, 0.25, 0.3542], ["Cu", "2a", 0.75, 0.25, 0], ["Te", "2c", 0.25, 0.25, 0.8262], ["F", "2b", 0.75, 0.25, 0.5]], "relaxed_in": "r²SCAN", "starting_structure": "a calculated one from the Materials Project"}, "ground_state": {"method": "r²SCAN", "program": "our DFT code", "energy_above_hull_meV_per_atom": 11, "magnetic_order": "none"}, "notes_on_the_results": {"notes": ["Aligned by the mean electrostatic potential, HSE06's valence-band top lies 0.51 eV below r²SCAN's, and its conduction-band bottom 0.20 eV above r²SCAN's, whose gap is 1.84 eV with the supercell's settings. These values leave out spin–orbit coupling, which narrows the ground state's gap by 0.15 eV. Unless it is said below, a deep level stays put while those edges move, so its depth changes by that edge's shift.", "The level (−1/−2) isn't settled: at a charge of −1, no state was found that holds its hole, but with a calculated band mass of 0.93 free-electron masses that would be bound too tightly for a hydrogen-like model. It isn't known whether the defect can turn positive.", "At a charge of −2, its 4 nearest F (at first 2.51 Å away) move about 0.3 Å outwards.", "These energies put the crystal 11 meV per atom above its competing phases of other formulas, which is within the functional's error, so it is taken as level with them, which narrows the chemical potentials' range or fixes them.", "These further numbers aren't settled. With a calculated band mass of 0.93 free-electron masses, a hydrogen-like model would bind the hole at a charge of −1 by roughly 0.33 eV, though it doesn't hold for so tight an orbit.", "Whether a charge more positive than −1 is stable isn't known, since that turns on an energy that this method can't give.", "These numbers aren't settled, and are only for information. With the Fermi level at the valence-band top, the formation energy came out at 1.53 eV or less at a charge of 0 and 1.62 eV or less at −1. A bound isn't a run's energy, but that of the next charge with a weakly bound carrier added.", "F₂ is taken as no richer than at 1000 K and 1 bar, and all else is at 0 K. With the Fermi level less than 1.61 eV below the conduction-band bottom its energy is below zero, so it would form until it had pushed the Fermi level back.", "HSE06 often makes so wide a gap too narrow, by a few tenths of an eV or, in the widest, by over 2 eV, so levels may lie further from one edge or both than is given, and one just inside the true gap may be missed. The edges' error also passes into the formation energies of charged states, and of those with a shallow or localised carrier."]}, "run_times": {"this_property": ["Our DFT code, r²SCAN single point (8 atoms, 64 k-points): 6 s on 4 vCPUs (AMD EPYC).", "Our DFT code, HSE06 single point (8 atoms, 64 k-points): 17 s on 16 vCPUs (AMD EPYC).", "Our DFT code, r²SCAN single point with band energies (8 atoms, 128 k-points, bands at 4 k-points): 9 s on 4 vCPUs (AMD EPYC).", "Our DFT code, r²SCAN DFPT Γ-point phonons, permittivity and Born charges with their ground state (8 atoms, 100 k-points, further k-points of its own for the field's response): 28 s on 16 vCPUs (AMD EPYC).", "pydefect, finite-size charge corrections, 6 runs: 2 to 4 s each on 4 vCPUs (AMD EPYC), summing to 19 s.", "Its runs, timed or not, include those on the perfect crystal, and any on an element, but not those behind its hull of competing phases."]}}